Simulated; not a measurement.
{"formula": "CaAl2As2O7", "space_group": "R32", "property": "Raman spectrum", "method": {"name": "harmonic modes at Γ, from force constants, Born charges and Raman tensors by perturbation theory in r²SCAN, with Placzek's formula for a powder's areas at 532 nm and 300 K, off resonance", "program": "The DFT code, with our own scripts for the modes, their symmetries and their areas", "known_error": "In our tests on 40 insulators, half of 110 measured Raman lines were met within 1.4%, and nine in ten within 7%; the line of largest area was the one that is measured strongest in 8 of 10 crystals (whose spectra we took from memory), and no efficiency was set against a measured one."}, "notes": ["Strongest means of largest area. Widths aren't calculated, and a narrow line may stand taller.", "Only a few kinds of bond are examined in naming a mode's motion, so it may also stretch others.", "Stability away from Γ wasn't calculated.", "The remaining notes are on the crystal's structure and ground state.", "The gap in r²SCAN is typically 20 to 30% too narrow, by our tests."], "caution": "Some of these results are doubtful; see the notes after them.", "structure": {"cell": {"a": 5.112, "c": 22.973}, "sites": [["Ca", "3a", 0, 0, 0], ["Al", "6c", 0, 0, 0.4262], ["As", "6c", 0, 0, 0.2293], ["O", "3b", 0, 0, 0.5], ["O", "18f", 0.0134, 0.3859, 0.9352]], "relaxed_in": "r²SCAN", "starting_structure": "a calculated one from the Open Quantum Materials Database"}, "values": {"lines_allowed_by_symmetry": 16, "strongest_line_cm-1": 469, "strongest_line_percent_of_area": 22, "strongest_line_efficiency_1e-9_per_cm_per_sr": 59, "total_efficiency_1e-9_per_cm_per_sr": 260, "lines": [{"frequency_cm-1": 57, "symmetry": "E", "area_percent_of_strongest": 17, "kinetic_energy_and_motion": "As 47%, O 40%"}, {"frequency_cm-1": 133, "symmetry": "E", "area_percent_of_strongest": 6, "kinetic_energy_and_motion": "O 73%, As 23%"}, {"frequency_cm-1": 162, "symmetry": "A1", "area_percent_of_strongest": 32, "kinetic_energy_and_motion": "As 76%, O 23%"}, {"frequency_cm-1": 175, "symmetry": "E", "area_percent_of_strongest": 19, "kinetic_energy_and_motion": "Ca 83%"}, {"frequency_cm-1": 249, "symmetry": "E", "area_percent_of_strongest": "<1", "kinetic_energy_and_motion": "O 80%"}, {"frequency_cm-1": 275, "symmetry": "E", "area_percent_of_strongest": 17, "kinetic_energy_and_motion": "O 79%, As 18%"}, {"frequency_cm-1": 303, "symmetry": "A1", "area_percent_of_strongest": 17, "kinetic_energy_and_motion": "O 93%"}, {"frequency_cm-1": 384, "symmetry": "E", "area_percent_of_strongest": 5, "kinetic_energy_and_motion": "O 48%, Al 37%, As 15%"}, {"frequency_cm-1": 396, "symmetry": "E", "area_percent_of_strongest": 8, "kinetic_energy_and_motion": "O 56%, Al 35%"}, {"frequency_cm-1": 469, "symmetry": "A1", "area_percent_of_strongest": 100, "kinetic_energy_and_motion": "Al 53%, O 42%"}, {"frequency_cm-1": 577, "symmetry": "E", "area_percent_of_strongest": 58, "kinetic_energy_and_motion": "O 71%, As 15%; stretches As–O"}, {"frequency_cm-1": 598, "symmetry": "E", "area_percent_of_strongest": 24, "kinetic_energy_and_motion": "O 74%, As 15%; stretches As–O"}, {"frequency_cm-1": 700, "symmetry": "E", "area_percent_of_strongest": 4, "kinetic_energy_and_motion": "O 67%, Al 32%; stretches Al–O"}, {"frequency_cm-1": 703, "symmetry": "E", "area_percent_of_strongest": 1, "kinetic_energy_and_motion": "O 69%, Al 31%; stretches Al–O"}, {"frequency_cm-1": 730, "symmetry": "A1", "area_percent_of_strongest": 62, "kinetic_energy_and_motion": "O 51%, Al 41%"}, {"frequency_cm-1": 778, "symmetry": "A1", "area_percent_of_strongest": 75, "kinetic_energy_and_motion": "O 90%; stretches As–O and Al–O"}], "optical_modes_by_where_symmetry_allows_them": {"Raman": "5A1", "infrared": "6A2", "Raman and infrared": "11E"}, "mean_electronic_permittivity": 3.03}, "ground_state": {"method": "r²SCAN", "program": "dft", "energy_above_hull_meV_per_atom": 18, "magnetic_order": "none"}, "notes_on_the_results": {"notes": ["The line at 778 cm⁻¹ is 75% as strong as the strongest, so the calculation's error could make them change places.", "In the vibration at 469 cm⁻¹, with the largest move of an atom taken as 0.1 Å, the first-order changes of length include +0.02 to +0.10 Å for Al–O (1.70 to 1.78 Å long, and changing most at 1.70), +0.02 Å for As–O (1.79 Å long) and −0.05 Å for Ca–O (2.44 Å long).", "For the three strongest lines, the sites with at least 15% of the kinetic energy are: Al (53%) and O2 (42%) in the A1 line at 469 cm⁻¹; O2 (90%) in the A1 line at 778 cm⁻¹; O2 (51%) and Al (41%) in the A1 line at 730 cm⁻¹. An element's sites are numbered in the structure's order.", "Polar modes are given at their transverse frequencies, with only the Raman area that is scattered within about 15 cm⁻¹ of those. Their longitudinal and oblique waves scatter at other frequencies, up to 1081 cm⁻¹, and are left out of the lines, the total and the shares."]}, "run_times": {"this_property": ["r²SCAN DFPT Γ-point phonons, permittivity and Born charges with their ground state (12 atoms, 49 k-points, further k-points of its own for the field's response): 20 s on 16 vCPUs (AMD EPYC).", "r²SCAN DFPT Raman tensors and χ⁽²⁾ with their ground state (12 atoms, 3×3×3 k-mesh, 4×4×4 k-mesh for the density and further k-points of its own for the field's response): 40 s on 16 vCPUs (AMD EPYC).", "Together these used 16 vCPU-minutes."]}}